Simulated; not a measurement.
{"formula": "Rb3K2As4", "space_group": "C2/m", "property": "relaxed structure and formation energy", "method": {"name": "r²SCAN+rVV10", "program": "dft"}, "notes": ["A learned potential took the relaxation's first steps, and DFT finished it. No distortion of lower symmetry was looked for, except any that an order of spins or orbitals brings, so the crystal may be unstable against one.", "The hull is built from a list of measured and predicted phases of these elements, in the same method. Most of those were relaxed by a learned potential and then loosely by DFT, which in a few left the potential's cell as it was.", "The states at the Fermi level are averaged over about 0.1 eV.", "A label such as Rb1 counts that element's sites, in the structure's order.", "The formation energy is relative to bcc Rb, bcc K and grey As.", "Our list of phases has no other structure of this formula, so none was compared."], "structure": {"cell": {"a": 11.767, "b": 5.269, "c": 10.656, "beta": 113.26}, "sites": [["Rb", "2a", 0, 0, 0], ["Rb", "4i", 0.2509, 0, 0.8299], ["K", "4i", 0.1058, 0, 0.4027], ["As", "4i", 0.4039, 0, 0.3961], ["As", "4i", 0.457, 0, 0.1993]], "relaxed_in": "r²SCAN+rVV10", "before_relaxation": {"source": "a calculated one from the Open Quantum Materials Database", "space_group": "C2/m", "cell": {"a": 12.097, "b": 5.331, "c": 10.82, "beta": 112.17}, "sites": [["Rb", "2a", 0, 0, 0], ["Rb", "4i", 0.2462, 0, 0.8275], ["K", "4i", 0.1058, 0, 0.401], ["As", "4i", 0.4064, 0, 0.3976], ["As", "4i", 0.4597, 0, 0.1999]]}}, "values": {"formation_energy_eV_per_atom": -0.57, "energy_above_hull_meV_per_atom": 3, "cohesive_energy_eV_per_atom": 2.41, "band_gap_eV": 0.0, "states_at_fermi_level_per_eV_per_atom": 0.24, "unenhanced_sommerfeld_coefficient_mJ_per_K2_per_mol_of_atoms": 0.58, "density_g_per_cm3": 3.47, "volume_Å3_per_atom": 33.72, "magnetic_order": "none", "dimensions_of_bonding": 3, "is_polar": false, "nearest_neighbours_Å": {"As–As": 2.41, "K–As": 3.42, "Rb–As": 3.52}, "neighbours": {"Rb1": "4 As at 3.54 Å [RbAs₄ square, angles 84 to 96°]", "Rb2": "6 As at 3.52 to 3.72 Å", "K": "7 As at 3.42 to 3.54 Å", "As1": "2 As at 2.41 and 2.46 Å (109° apart), 5 K (2 at 3.43, 2 at 3.53 and 1 at 3.54 Å) and 2 Rb at 3.55 Å", "As2": "1 As at 2.41 Å, 2 K at 3.42 Å and 6 Rb at 3.52 to 3.72 Å"}, "shortest_distances_of_other_pairs_Å": {"K–K": 3.82, "Rb–Rb": 3.82, "Rb–K": 3.94}, "lowest_mixture_of_other_formulas": [{"formula": "Rb5As4", "space_group": "C2/m", "share_of_atoms": 0.6, "formation_energy_eV_per_atom": -0.565, "structure_is_by_analogy": true}, {"formula": "K5As4", "space_group": "C2/m", "share_of_atoms": 0.4, "formation_energy_eV_per_atom": -0.586, "structure_is_from": "the Materials Project"}], "energy_above_that_mixture_meV_per_atom": 3}, "notes_on_the_results": {"notes": ["The relaxed crystal is itself among the listed phases, one from OQMD.", "No lower state came from starting with parallel or opposed spins."], "on_the_method": {"known_error": "On compounds with a large volume per atom in our tests, it missed measured formation enthalpies by 0.06 eV per atom and volumes by 1.7% on average. Its competing phases and elements may have used any of our builds. Put on one zero, their energies agreed within 0.13 meV per atom in nine of ten, but about one magnetic run in fifty ended in another state."}}, "run_times": {"relaxation_and_ground_state": ["The learned potential PET-MAD, first guess at the structure, which DFT may not use (9 atoms): 14 s on 4 vCPUs (AMD EPYC).", "r²SCAN+rVV10 single point, 4 runs (9 atoms): from 14 s (120 k-points, light settings) to 21 s (30 k-points, spin-polarised) on 4 vCPUs (Intel Xeon), summing to 69 s.", "r²SCAN+rVV10 single point, 8 runs: from 10 s to 22 s (both of those: 9 atoms, 120 k-points, spin-polarised, light settings) on 16 vCPUs (Intel Xeon), summing to 2.1 min.", "r²SCAN+rVV10 relaxation (9 atoms, 128 k-points, 8 steps): 20 s on 16 vCPUs (Intel Xeon).", "r²SCAN+rVV10 single point with band energies (9 atoms, 192 k-points, bands at 225 k-points): 27 s on 16 vCPUs (Intel Xeon).", "Together these used 52 vCPU-minutes."]}}